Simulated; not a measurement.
{"material": "Pnma Ni₂Si(101) on P6/mmm VB₂(10-11)", "family": "joints between two conductors", "design": {"substrate": "VB2", "film": "Ni2Si", "fit": 1}, "method": "One abrupt interface between two stoichiometric slabs in vacuum, at 0 K, with the film strained to the substrate. Indices are on the axes of each space group's standard setting. Each crystal was relaxed beforehand in r²SCAN+rVV10 in VASP. The learned potential PET-MAD ranked its faces and endings, and with D3 chose the arrangement, and but for magnetic metals and some other magnets set the film's thinning and inner displacements and each slab's far face, which DFT holds as they are. r²SCAN+rVV10 in our DFT code (PAW, 480 eV, dipole correction) relaxed up to 6 Å on each side of the interface, and the same atoms of each slab alone, for up to three pairs of endings. The values are those of the pair with the highest work of separation less the cost of its two cuts, which is the potential's less what the bare slabs gain in DFT.", "check_against_measurements": {"summary": "The works were compared with published values for 30 pairs. The 6 pairs of solid elements, whose values rest on estimated surface energies, were 0.27 J/m² off (root mean square), but the 24 of a metal on a carbide, nitride or boride, mostly measured as liquid drops and then raised by 28% (the median by which the solid metals' calculated surface energies exceed their liquids' measured surface tensions), were 1.3 J/m² too high on average, and their differences hardly beat predicting none (1.15 against 1.26 J/m²). The work functions of 41 faces, nearly all of elements, were 0.31 eV off, and 0.11 eV too low on average. Works between other compounds, and the distance, are unchecked. About a fifth of the library was added after this comparison: most of its magnets, ordered alloys and semimetals, every crystal of over 24 atoms, and those with Pr, Nd or a noble gas.", "properties": {"work of separation": {"bar": "missed, with an error in a change of 1.18 J/m², against a bar of 0.45 and 1.44 for predicting no change", "least_change_taken_as_resolved": "1.45 J/m²"}, "contact potential": {"bar": "missed, with an error in a change of 0.41 eV, against a bar of 0.30 and 0.82 for predicting no change", "least_change_taken_as_resolved": "0.45 eV"}}}, "warnings": ["Nothing tests how far the two crystals would react in time, or whether this interface could be grown. Other faces, endings or oxygen contents can give very different values."], "substrate": {"formula": "VB2", "space_group": "P6/mmm", "lattice_lengths_A": [2.986, 2.986, 3.008], "face": "(10-11)", "cells_in_the_ending": 1, "outer_planes_before_relaxing": "B, V at 0.3 Å, B at 0.7 Å, B at 2.0 Å", "on_the_relaxed_bare_face": "each element's outermost atom lies at a depth of 0.0 Å for B and 0.4 Å for V", "bare_work_function_eV": 4.73}, "film": {"formula": "Ni2Si", "space_group": "Pnma", "lattice_lengths_A": [4.913, 3.698, 6.996], "face": "(101)", "cells_in_the_ending": 1, "outer_planes_before_relaxing": "NiSi, Ni₂ at 0.5 Å, NiSi at 1.0 Å, NiSi at 2.1 Å", "on_the_relaxed_bare_face": "each element's outermost atom lies at a depth of 0.0 Å for Ni and 0.2 Å for Si", "note": "The lattice lengths are the unstrained crystal's, and the bare levels the strained film's.", "bare_work_function_eV": 4.98}, "fit": "3 cells of Ni₂Si(101) on 8 of VB₂(10-11), with [10-1] along [2-1-1-3], in 94.7 Å² and 252 atoms; the film is strained by +0.8% and −0.9% in the plane and −0.1% along its normal", "values": {"work_of_separation_J_per_m2": 3.46, "shortest_distance_across_A": 1.98, "contact_potential_eV": 0.25}, "standard_errors": {}, "definitions": {"work_of_separation_J_per_m2": "The energy to part the interface into two relaxed slabs, with the film still strained.", "shortest_distance_across_A": "The shortest distance between an atom of the substrate and one of the film.", "contact_potential_eV": "The film's work function less the substrate's, on the bare faces that join."}, "search": ["the learned potential PET-MAD, with D3's dispersion, relaxed 48 placings of 3 pairs of endings, and has a work of separation of 3.96 J/m² for this one", "VB₂ ends, before relaxing and in one cell of its face, in B, V at 0.3 Å, B at 0.7 Å, B at 2.0 Å", "Ni₂Si ends, before relaxing and in one cell of its face, in NiSi, Ni₂ at 0.5 Å, NiSi at 1.0 Å, NiSi at 2.1 Å"], "other_endings": ["in the same DFT with Ni₂Si ending in NiSi, Ni₂Si at 0.7 Å, Ni at 1.2 Å, NiSi at 2.2 Å, which ranks 0.18 J/m² behind: contact potential +0.30 eV and work of separation 3.26 J/m², with a bare work function of 5.02 eV for Ni₂Si and Ni–B nearest across (its joined cell's furthest atom, of Ni, moved 1.22 Å; less sure, for a rearranged joined cell)", "in the same DFT with Ni₂Si ending in Ni₂Si, NiSi at 0.8 Å, NiSi at 1.8 Å, Ni₂Si at 2.4 Å, which ranks 0.37 J/m² behind: contact potential +0.07 eV and work of separation 3.28 J/m², with a bare work function of 4.79 eV for Ni₂Si and Ni–B nearest across (its joined cell's furthest atom, of Si, moved 0.52 Å)"], "bonding": "shortest distance across 1.98 Å (Ni–B, the film's atom first); contacts within 1.17 times their covalent radii and 0.7 Å of both atoms' shortest: Ni–B 21.1 per nm² at 1.98–2.42 Å, Si–B 3.2 per nm² at 2.04–2.21 Å, Ni–V 13.7 per nm² at 2.30–2.81 Å, Si–V 5.3 per nm² at 2.44–2.94 Å", "structure": {"cell_A": [[-2.986, -7.933, 0.0], [10.45, -3.967, 0.0], [0.0, 0.0, 35.84]], "symbols": "B V B B V B B V B B V B B V B B V B B V B B V B B V B B V B B V B B V B B V B B V B B V B B V B B V B B V B B V B B V B B V B B V B B V B B V B B V B B V B B V B B V B B V B B V B B V B B V B B V B B V B B V B B V B B V B B V B B V B B V B B V B B V B B V B B V B B V B B V B B V B B V B Ni Si Ni Ni Ni Si Si Ni Ni Ni Si Ni Ni Si Ni Ni Ni Si Si Ni Ni Ni Si Ni Ni Si Ni Ni Ni Si Si Ni Ni Ni Si Ni Ni Si Ni Ni Ni Si Si Ni Ni Ni Si Ni Ni Si Ni Ni Ni Si Si Ni Ni Ni Si Ni Ni Si Ni Ni Ni Si Si Ni Ni Ni Si Ni Ni Si Ni Ni Ni Si Si Ni Ni Ni Si Ni Ni Si Ni Ni Ni Si Si Ni Ni Ni Si Ni Ni Si Ni Ni Ni Si Si Ni Ni Ni Si Ni", "substrate_atoms": 144, "positions_from_the_learned_potential_A": [[0.0, -6.72, 6.66], [-0.0, -4.37, 7.08], [1.49, -6.08, 7.08], [1.49, -5.03, 8.58], [0.0, -6.73, 8.95], [0.0, -4.46, 9.24], [1.49, -7.31, 10.56], [1.49, -5.06, 10.88], [0.0, -6.76, 11.2], [-0.0, -5.64, 12.51], [1.49, -7.34, 12.82], [1.49, -5.09, 13.15], [-0.01, -7.93, 14.46], [-0.01, -5.67, 14.78], [1.48, -7.38, 15.11], [1.47, -6.24, 16.41], [-0.02, -7.97, 16.68], [-0.02, -5.64, 17.2], [8.96, -6.72, 6.66], [8.96, -4.37, 7.08], [0.0, -2.12, 7.08], [0.0, -1.06, 8.58], [8.96, -6.73, 8.95], [8.96, -4.46, 9.24], [-0.0, -3.34, 10.56], [-0.0, -1.09, 10.88], [8.96, -6.76, 11.2], [8.96, -5.64, 12.51], [0.0, -3.37, 12.81], [0.0, -1.11, 13.15], [-1.49, -3.96, 14.43], [8.95, -5.63, 14.76], [0.0, -3.4, 15.08], [-0.03, -2.29, 16.42], [-1.48, -3.96, 16.58], [8.89, -5.65, 17.04], [2.99, -6.72, 6.66], [2.99, -4.37, 7.08], [4.48, -6.08, 7.08], [4.48, -5.03, 8.58], [2.99, -6.73, 8.95], [2.99, -4.46, 9.24], [4.48, -7.31, 10.56], [4.48, -5.06, 10.88], [2.99, -6.76, 11.2], [2.99, -5.64, 12.51], [4.48, -7.34, 12.82], [4.48, -5.08, 13.16], [2.99, -7.93, 14.47], [2.99, -5.67, 14.77], [4.49, -7.36, 15.13], [4.49, -6.29, 16.59], [2.97, -7.94, 16.68], [2.96, -5.64, 17.01], [1.49, -2.75, 6.66], [-1.49, -8.34, 7.08], [2.99, -2.12, 7.08], [0.0, -8.99, 8.58], [1.49, -2.76, 8.95], [-1.49, -8.43, 9.24], [2.99, -3.34, 10.56], [-0.0, -9.02, 10.88], [1.49, -2.79, 11.2], [1.49, -1.67, 12.51], [2.99, -3.37, 12.82], [0.0, -9.05, 13.15], [1.5, -3.96, 14.44], [1.49, -1.69, 14.77], [2.99, -3.4, 15.1], [2.97, -2.34, 16.47], [1.47, -4.03, 16.59], [1.47, -1.78, 17.04], [7.46, -10.69, 6.66], [7.46, -8.34, 7.08], [-1.49, -6.08, 7.08], [-1.49, -5.03, 8.58], [7.46, -10.69, 8.95], [7.46, -8.43, 9.24], [-1.49, -7.31, 10.56], [-1.49, -5.06, 10.88], [7.46, -10.73, 11.2], [7.46, -9.6, 12.51], [-1.49, -7.34, 12.82], [-1.49, -5.08, 13.14], [7.46, -11.88, 14.46], [7.48, -9.62, 14.74], [-1.5, -7.37, 15.13], [-1.49, -6.25, 16.51], [10.43, -4.0, 16.67], [7.43, -9.69, 17.04], [5.97, -6.72, 6.66], [5.97, -4.37, 7.08], [7.46, -6.08, 7.08], [7.46, -5.03, 8.58], [5.97, -6.73, 8.95], [5.97, -4.46, 9.24], [7.46, -7.31, 10.56], [7.46, -5.06, 10.88], [5.97, -6.76, 11.2], [5.97, -5.64, 12.51], [7.47, -7.34, 12.81], [7.46, -5.07, 13.15], [5.97, -7.91, 14.42], [5.97, -5.65, 14.78], [7.47, -7.35, 15.06], [7.44, -6.26, 16.44], [6.04, -7.99, 16.55], [5.98, -5.72, 17.18], [4.48, -2.75, 6.66], [1.49, -8.34, 7.08], [2.99, -10.05, 7.08], [2.99, -8.99, 8.58], [4.48, -2.76, 8.95], [1.49, -8.43, 9.24], [5.97, -3.34, 10.56], [2.99, -9.02, 10.88], [4.48, -2.79, 11.2], [1.49, -9.6, 12.51], [5.97, -3.37, 12.82], [2.98, -9.04, 13.16], [4.48, -3.96, 14.46], [1.49, -9.62, 14.78], [5.97, -3.37, 15.12], [2.98, -10.17, 16.49], [4.51, -3.99, 16.67], [4.43, -1.71, 17.15], [4.48, -10.69, 6.66], [4.48, -8.34, 7.08], [5.97, -10.05, 7.08], [5.97, -8.99, 8.58], [4.48, -10.69, 8.95], [4.48, -8.43, 9.24], [5.97, -11.28, 10.56], [5.97, -9.02, 10.88], [4.48, -10.73, 11.2], [4.48, -9.6, 12.51], [5.97, -11.3, 12.82], [5.97, -9.05, 13.14], [7.46, -3.94, 14.45], [4.48, -9.61, 14.76], [5.97, -11.32, 15.1], [5.96, -10.21, 16.44], [7.44, -3.94, 16.64], [4.49, -9.59, 17.13], [-0.94, -7.82, 29.18], [-1.33, -3.59, 28.97], [0.85, -3.1, 28.8], [-0.25, -0.69, 28.85], [-0.05, -5.46, 28.57], [-2.33, -6.24, 28.46], [1.5, -1.34, 27.52], [-0.83, -2.26, 27.07], [-0.67, -7.11, 26.83], [-1.76, -4.73, 26.79], [0.45, -4.14, 26.65], [-0.01, -0.06, 26.28], [1.15, -2.3, 25.42], [-2.31, -6.19, 25.1], [-0.1, -5.6, 24.92], [-1.18, -3.19, 24.86], [-1.01, -8.02, 24.53], [-0.37, -1.04, 24.24], [0.54, -3.91, 23.5], [-1.82, -4.85, 23.2], [1.34, -1.78, 22.85], [-2.71, -7.27, 22.84], [-0.49, -6.64, 22.66], [-0.98, -2.68, 22.29], [0.19, -4.8, 21.42], [-0.28, -0.83, 21.17], [-1.04, -8.15, 21.01], [-2.09, -5.75, 20.95], [1.06, -2.62, 20.51], [9.13, -7.44, 20.15], [-0.43, -6.57, 19.45], [7.59, -11.34, 19.3], [0.32, -4.4, 18.87], [-0.24, -2.06, 18.48], [1.71, -0.94, 18.87], [8.47, -9.11, 18.59], [6.03, -10.47, 29.18], [5.63, -6.23, 28.97], [7.81, -5.74, 28.8], [6.72, -3.34, 28.85], [6.92, -8.1, 28.57], [4.63, -8.89, 28.46], [8.47, -3.99, 27.52], [6.14, -4.9, 27.07], [6.3, -9.75, 26.83], [5.2, -7.38, 26.79], [7.42, -6.79, 26.65], [6.96, -2.71, 26.28], [8.11, -4.94, 25.42], [4.65, -8.83, 25.1], [6.87, -8.24, 24.92], [5.78, -5.84, 24.86], [5.96, -10.66, 24.53], [6.59, -3.69, 24.24], [7.5, -6.56, 23.5], [5.15, -7.52, 23.19], [8.3, -4.45, 22.87], [4.23, -9.94, 22.81], [6.45, -9.35, 22.64], [5.97, -5.34, 22.32], [7.16, -7.56, 21.42], [6.68, -3.52, 21.14], [5.89, -10.86, 20.99], [4.79, -8.43, 20.93], [7.94, -5.4, 20.61], [5.66, -6.32, 20.22], [6.5, -9.14, 19.55], [4.37, -10.26, 19.12], [7.48, -6.74, 18.51], [6.26, -4.58, 18.87], [8.61, -4.3, 18.76], [4.94, -7.86, 18.54], [2.55, -9.15, 29.18], [2.15, -4.91, 28.97], [4.33, -4.42, 28.8], [3.24, -2.01, 28.85], [3.44, -6.78, 28.57], [1.15, -7.57, 28.46], [4.98, -2.66, 27.52], [2.66, -3.58, 27.07], [2.81, -8.43, 26.83], [1.72, -6.05, 26.79], [3.93, -5.47, 26.65], [3.48, -1.38, 26.28], [4.63, -3.62, 25.42], [1.17, -7.51, 25.1], [3.38, -6.92, 24.92], [2.3, -4.51, 24.86], [2.47, -9.34, 24.53], [3.11, -2.37, 24.24], [4.01, -5.22, 23.5], [1.69, -6.18, 23.18], [4.83, -3.09, 22.85], [0.76, -8.61, 22.79], [2.97, -8.02, 22.61], [2.51, -3.96, 22.29], [3.65, -6.19, 21.4], [3.23, -2.12, 21.04], [2.45, -9.54, 20.89], [1.29, -7.01, 20.89], [4.45, -4.02, 20.62], [2.17, -4.82, 20.16], [3.03, -7.72, 19.6], [1.01, -8.71, 19.01], [3.91, -5.54, 18.79], [2.74, -3.04, 18.61], [5.07, -2.75, 18.87], [1.6, -6.39, 18.4]], "relaxed_positions_A": [[0.0, -6.72, 6.66], [-0.0, -4.37, 7.08], [1.49, -6.08, 7.08], [1.49, -5.03, 8.58], [0.0, -6.73, 8.95], [0.0, -4.46, 9.24], [1.49, -7.31, 10.56], [1.49, -5.06, 10.88], [0.0, -6.76, 11.2], [0.0, -5.64, 12.51], [1.49, -7.34, 12.83], [1.49, -5.08, 13.16], [-0.01, -7.92, 14.48], [-0.01, -5.66, 14.82], [1.48, -7.37, 15.14], [1.47, -6.24, 16.45], [-0.02, -7.99, 16.7], [-0.02, -5.64, 17.23], [8.96, -6.72, 6.66], [8.96, -4.37, 7.08], [0.0, -2.12, 7.08], [0.0, -1.06, 8.58], [8.96, -6.73, 8.95], [8.96, -4.46, 9.24], [-0.0, -3.34, 10.56], [0.0, -1.09, 10.88], [8.96, -6.76, 11.2], [8.96, -5.64, 12.51], [-0.0, -3.37, 12.82], [-0.0, -1.1, 13.16], [-1.49, -3.94, 14.44], [8.96, -5.62, 14.79], [-0.0, -3.39, 15.1], [-0.04, -2.28, 16.46], [-1.49, -3.97, 16.6], [8.9, -5.66, 17.07], [2.99, -6.72, 6.66], [2.99, -4.37, 7.08], [4.48, -6.08, 7.08], [4.48, -5.03, 8.58], [2.99, -6.73, 8.95], [2.99, -4.46, 9.24], [4.48, -7.31, 10.56], [4.48, -5.06, 10.88], [2.99, -6.76, 11.2], [2.99, -5.64, 12.51], [4.47, -7.33, 12.83], [4.48, -5.07, 13.17], [2.99, -7.91, 14.48], [2.97, -5.65, 14.8], [4.48, -7.35, 15.15], [4.49, -6.29, 16.61], [2.96, -7.95, 16.69], [2.97, -5.64, 17.06], [1.49, -2.75, 6.66], [-1.49, -8.34, 7.08], [2.99, -2.12, 7.08], [0.0, -8.99, 8.58], [1.49, -2.76, 8.95], [-1.49, -8.43, 9.24], [2.99, -3.34, 10.56], [0.0, -9.02, 10.88], [1.49, -2.79, 11.2], [1.49, -1.67, 12.51], [2.99, -3.37, 12.83], [-0.0, -9.04, 13.17], [1.49, -3.95, 14.45], [1.49, -1.68, 14.79], [2.98, -3.39, 15.12], [2.97, -2.34, 16.5], [1.47, -4.02, 16.61], [1.47, -1.78, 17.06], [7.46, -10.69, 6.66], [7.46, -8.34, 7.08], [-1.49, -6.08, 7.08], [-1.49, -5.03, 8.58], [7.46, -10.69, 8.95], [7.46, -8.43, 9.24], [-1.49, -7.31, 10.56], [-1.49, -5.06, 10.88], [7.46, -10.73, 11.2], [7.46, -9.6, 12.51], [-1.5, -7.34, 12.83], [-1.49, -5.08, 13.15], [7.46, -11.87, 14.47], [7.48, -9.61, 14.76], [-1.5, -7.36, 15.16], [-1.49, -6.25, 16.55], [10.43, -3.99, 16.7], [7.43, -9.67, 17.05], [5.97, -6.72, 6.66], [5.97, -4.37, 7.08], [7.46, -6.08, 7.08], [7.46, -5.03, 8.58], [5.97, -6.73, 8.95], [5.97, -4.46, 9.24], [7.46, -7.31, 10.56], [7.46, -5.06, 10.88], [5.97, -6.76, 11.2], [5.97, -5.64, 12.51], [7.46, -7.33, 12.81], [7.46, -5.07, 13.16], [5.97, -7.9, 14.44], [5.97, -5.64, 14.81], [7.47, -7.34, 15.08], [7.45, -6.27, 16.46], [6.04, -8.0, 16.57], [5.99, -5.71, 17.21], [4.48, -2.75, 6.66], [1.49, -8.34, 7.08], [2.99, -10.05, 7.08], [2.99, -8.99, 8.58], [4.48, -2.76, 8.95], [1.49, -8.43, 9.24], [5.97, -3.34, 10.56], [2.99, -9.02, 10.88], [4.48, -2.79, 11.2], [1.49, -9.6, 12.51], [5.97, -3.37, 12.83], [2.98, -9.04, 13.17], [4.48, -3.95, 14.48], [1.5, -9.61, 14.82], [5.96, -3.36, 15.15], [2.98, -10.17, 16.53], [4.5, -4.0, 16.69], [4.44, -1.7, 17.18], [4.48, -10.69, 6.66], [4.48, -8.34, 7.08], [5.97, -10.05, 7.08], [5.97, -8.99, 8.58], [4.48, -10.69, 8.95], [4.48, -8.43, 9.24], [5.97, -11.28, 10.56], [5.97, -9.02, 10.88], [4.48, -10.73, 11.2], [4.48, -9.6, 12.51], [5.97, -11.3, 12.83], [5.97, -9.04, 13.15], [7.45, -3.93, 14.46], [4.48, -9.6, 14.79], [5.97, -11.31, 15.13], [5.96, -10.21, 16.49], [7.44, -3.94, 16.66], [4.49, -9.58, 17.18], [-0.91, -7.79, 29.29], [-1.3, -3.55, 29.08], [0.87, -3.06, 28.92], [-0.22, -0.66, 28.96], [-0.02, -5.42, 28.68], [-2.3, -6.21, 28.57], [1.53, -1.31, 27.63], [-0.8, -2.22, 27.18], [-0.64, -7.07, 26.94], [-1.73, -4.69, 26.9], [0.48, -4.11, 26.76], [0.02, -0.03, 26.39], [1.17, -2.26, 25.53], [-2.28, -6.15, 25.21], [-0.07, -5.56, 25.03], [-1.15, -3.16, 24.97], [-0.98, -7.98, 24.64], [-0.34, -1.01, 24.35], [0.55, -3.93, 23.57], [-1.81, -4.86, 23.31], [1.35, -1.8, 22.96], [-2.7, -7.25, 22.94], [-0.47, -6.64, 22.71], [-0.97, -2.68, 22.36], [0.2, -4.79, 21.48], [-0.26, -0.82, 21.3], [-1.04, -8.15, 21.09], [-2.08, -5.73, 21.01], [1.09, -2.6, 20.58], [9.13, -7.46, 20.2], [-0.43, -6.6, 19.5], [7.6, -11.38, 19.37], [0.32, -4.41, 18.93], [-0.26, -2.05, 18.56], [1.72, -0.97, 18.91], [8.47, -9.13, 18.64], [6.06, -10.43, 29.29], [5.66, -6.2, 29.08], [7.84, -5.7, 28.92], [6.75, -3.3, 28.96], [6.95, -8.07, 28.68], [4.66, -8.85, 28.57], [8.5, -3.95, 27.63], [6.17, -4.86, 27.18], [6.32, -9.72, 26.94], [5.23, -7.34, 26.9], [7.45, -6.75, 26.76], [6.99, -2.67, 26.39], [8.14, -4.91, 25.53], [4.68, -8.79, 25.21], [6.9, -8.2, 25.03], [5.81, -5.8, 24.97], [5.98, -10.63, 24.64], [6.62, -3.65, 24.35], [7.51, -6.57, 23.58], [5.16, -7.53, 23.3], [8.31, -4.46, 22.98], [4.25, -9.94, 22.9], [6.46, -9.35, 22.69], [5.98, -5.34, 22.39], [7.18, -7.54, 21.5], [6.69, -3.52, 21.24], [5.9, -10.86, 21.06], [4.81, -8.4, 21.0], [7.98, -5.37, 20.66], [5.7, -6.31, 20.27], [6.51, -9.13, 19.63], [4.38, -10.26, 19.18], [7.49, -6.72, 18.55], [6.26, -4.59, 18.91], [8.6, -4.28, 18.78], [4.96, -7.84, 18.59], [2.57, -9.11, 29.29], [2.18, -4.88, 29.08], [4.36, -4.38, 28.92], [3.26, -1.98, 28.96], [3.47, -6.74, 28.68], [1.18, -7.53, 28.57], [5.01, -2.63, 27.63], [2.69, -3.54, 27.18], [2.84, -8.4, 26.94], [1.75, -6.02, 26.9], [3.96, -5.43, 26.76], [3.5, -1.35, 26.39], [4.66, -3.59, 25.53], [1.2, -7.47, 25.21], [3.41, -6.88, 25.03], [2.33, -4.48, 24.97], [2.5, -9.31, 24.64], [3.14, -2.33, 24.35], [4.01, -5.25, 23.55], [1.7, -6.2, 23.3], [4.84, -3.1, 22.96], [0.78, -8.59, 22.9], [2.98, -8.02, 22.65], [2.52, -3.97, 22.35], [3.67, -6.18, 21.43], [3.24, -2.1, 21.18], [2.48, -9.55, 20.94], [1.31, -7.0, 20.95], [4.47, -3.98, 20.67], [2.17, -4.83, 20.22], [3.04, -7.75, 19.63], [1.0, -8.73, 19.06], [3.92, -5.54, 18.85], [2.75, -3.05, 18.66], [5.09, -2.75, 18.88], [1.6, -6.39, 18.46]], "largest_force_eV_per_A": 0.018}, "run_times": ["structure search with the learned potential PET-MAD and D3 (252 atoms): 475 s on 16 vCPUs (AMD EPYC).", "r²SCAN+rVV10 relaxation of a slab in our DFT code, 7 runs (108 to 252 atoms): 98 to 1,168 s each on 16 vCPUs (Intel Xeon).", "r²SCAN+rVV10 single point of a slab in our DFT code, 3 runs (252 atoms): 334 to 499 s each on 60 vCPUs (AMD EPYC, Intel Xeon).", "r²SCAN+rVV10 single point of a slab in our DFT code, 4 runs (108 to 144 atoms): 97 to 301 s each on 16 vCPUs (Intel Xeon)."]}